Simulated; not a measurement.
{"formula": "MgSiN2", "space_group": "I-42d", "property": "spin–orbit splittings at the band edges", "method": {"name": "r²SCAN with spin–orbit coupling", "program": "dft", "known_error": "In our tests on 11 semiconductors with no atom heavier than tellurium, r²SCAN's split-off energies were typically 5% under the measured ones (in Carrier and Wei, arXiv:cond-mat/0403409), while its gaps are usually too narrow, and its spin splittings have had only one test against measurement (Sakano et al., arXiv:1205.3005)."}, "notes": ["The bands, and so the gap, were made self-consistent with spin–orbit coupling, with no atom moved.", "Coordinates of k are in the reciprocal axes of the conventional cell.", "The remaining notes are on the crystal's structure and ground state.", "The gap in r²SCAN is typically 20 to 30% too narrow, by our tests."], "values": {"r²SCAN_gap_without_the_coupling_eV": 4.05, "r²SCAN_gap_with_the_coupling_eV": 4.05, "valence_top_at": "near k = (0.3, 0, 0.99)", "conduction_bottom_at": "Γ", "valence_spin_splitting_meV": 0, "conduction_spin_splitting_meV": 0, "conduction_spin_splitting_coefficient_α_eV_Å": "under 0.05"}, "measured": ["Measured on MgSiN2 (wurtzite-type superstructure, orthorhombic, Pna21): band gap 5.6 eV (powder, X-ray absorption and emission spectroscopy).", "Measured on MgSiN2 (Pna21): band gap 5.6 eV (X-ray emission and absorption)."], "structure": {"cell": {"a": 4.592, "c": 8.012}, "sites": [["Mg", "4a", 0, 0, 0], ["Si", "4b", 0, 0, 0.5], ["N", "8d", 0.3126, 0.25, 0.125]], "relaxed_in": "r²SCAN", "starting_structure": "a calculated one from the Materials Project"}, "ground_state": {"method": "r²SCAN", "program": "dft", "energy_above_hull_meV_per_atom": 33, "magnetic_order": "none"}, "notes_on_the_results": {"notes": ["Without the coupling, neither edge is a threefold level that lies clear of the other bands, so no split-off energy is given.", "Spins at the valence edge: the band's two branches lie within 1 meV of each other. The edge is a valley away from the k-points at which time reversal makes them meet, so it has no linear coefficient.", "Spins at the conduction edge: the band's two branches lie within 1 meV of each other. Near Γ they have no splitting that is linear in k, or one with a coefficient under 0.05 eV Å.", "The remaining notes are on the crystal's structure and ground state.", "The crystal lies 33 meV per atom above another structure of this formula, one from the Materials Project in space group Pna2_1."]}, "run_times": {"this_property": ["r²SCAN+SOC single point with band energies (8 atoms, 5×5×5 k-mesh, with a search for the band edges over many further k-points): 7 s on 16 vCPUs (AMD EPYC)."]}}